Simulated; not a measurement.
{"formula": "Mg3AuGa", "space_group": "C2/m", "property": "relaxed structure and formation energy", "method": {"name": "r²SCAN", "program": "dft", "known_error": "On alloys and other crystals with few anions or none in our tests, it missed measured formation enthalpies by 0.05 eV per atom and volumes by 1.5% on average. Its competing phases and elements may have used any of our builds. Put on one zero, their energies agreed within 0.13 meV per atom in nine of ten, but about one magnetic run in fifty ended in another state."}, "notes": ["A learned potential took the relaxation's first steps, and DFT finished it. No distortion of lower symmetry was looked for, except any that an order of spins or orbitals brings, so the crystal may be unstable against one.", "The values with spin–orbit coupling rest on a further run, with no atom moved. All the others leave it out.", "The hull is built from a list of measured and predicted phases of these elements, in the same method. Most of those were relaxed by a learned potential and then loosely by DFT, which in a few left the potential's cell as it was.", "In our tests the cohesive energies of 22 transition metals missed by 0.4 eV per atom on average, and a compound carries its elements' errors in proportion.", "The states at the Fermi level are averaged over about 0.1 eV.", "A label such as Mg1 counts that element's sites, in the structure's order.", "The formation energy is relative to hcp Mg, fcc Au and α-Ga.", "Our list of phases has no other structure of this formula, so none was compared."], "values": {"formation_energy_eV_per_atom": -0.307, "energy_above_hull_meV_per_atom": 69, "cohesive_energy_eV_per_atom": 2.59, "band_gap_eV": 0.0, "states_at_fermi_level_per_eV_per_atom": 0.33, "unenhanced_sommerfeld_coefficient_mJ_per_K2_per_mol_of_atoms": 0.78, "density_g_per_cm3": 5.74, "volume_Å3_per_atom": 19.66, "magnetic_order": "none", "formation_energy_with_spin_orbit_eV_per_atom": -0.317, "band_gap_with_spin_orbit_eV": 0.0, "states_at_fermi_level_with_spin_orbit_per_eV_per_atom": 0.33, "dimensions_of_bonding": 3, "is_polar": false, "nearest_neighbours_Å": {"Ga–Ga": 2.56, "Mg–Au": 2.66}, "neighbours": {"Mg1": "1 Au at 2.79 Å, 5 Ga (1 at 2.88, 2 at 2.97 and 2 at 2.98 Å) and 5 Mg at 3.09 to 3.28 Å", "Mg2": "2 Au at 2.66 Å, 2 Ga at 2.71 Å and 8 Mg at 3.19 to 3.28 Å [distorted icosahedron]", "Mg3": "5 Au (1 at 2.84, 2 at 2.97 and 2 at 3.00 Å), 1 Ga at 2.88 Å and 5 Mg at 2.98 to 3.26 Å", "Au": "8 Mg at 2.66 to 3.00 Å, 1 Au at 2.74 Å and 1 Ga at 3.08 Å", "Ga": "1 Ga at 2.56 Å, 8 Mg at 2.71 to 2.98 Å and 1 Au at 3.08 Å"}, "lowest_mixture_of_other_formulas": [{"formula": "Mg2Au", "space_group": "Pnma", "share_of_atoms": 0.6, "formation_energy_eV_per_atom": -0.512}, {"formula": "MgGa", "space_group": "Cmcm", "share_of_atoms": 0.4, "formation_energy_eV_per_atom": -0.173, "structure_is_by_analogy": true}], "energy_above_that_mixture_meV_per_atom": 69}, "structure": {"cell": {"a": 9.732, "b": 4.391, "c": 9.655, "beta": 107.6}, "sites": [["Mg", "4i", 0.0967, 0, 0.3992], ["Mg", "4i", 0.2475, 0, 0.7527], ["Mg", "4i", 0.404, 0, 0.0946], ["Au", "4i", 0.1204, 0, 0.1187], ["Ga", "4i", 0.3886, 0, 0.3882]], "relaxed_in": "r²SCAN", "before_relaxation": {"source": "a calculated one from the Alexandria database", "space_group": "C2/m", "cell": {"a": 9.935, "b": 4.401, "c": 9.67, "beta": 106.87}, "sites": [["Mg", "4i", 0.0913, 0, 0.3959], ["Mg", "4i", 0.2511, 0, 0.747], ["Mg", "4i", 0.4024, 0, 0.0963], ["Au", "4i", 0.1195, 0, 0.1178], ["Ga", "4i", 0.3847, 0, 0.3935]]}}, "notes_on_the_results": {"notes": ["No moments survive from a start with parallel spins."]}, "run_times": {"relaxation_and_ground_state": ["The learned potential PET-MAD, first guess at the structure, which DFT may not use (10 atoms): 10 s on 4 vCPUs (Intel Xeon).", "r²SCAN single point, 2 runs (10 atoms): 11 s (48 k-points, spin-polarised) and 11 s (180 k-points, light settings) on 4 vCPUs (AMD EPYC).", "r²SCAN single point, 2 runs (10 atoms): 10 s (180 k-points, spin-polarised, light settings) and 12 s (480 k-points) on 16 vCPUs (AMD EPYC).", "r²SCAN relaxation, 2 runs (10 atoms): 12 s (200 k-points, 6 steps) and 22 s (480 k-points, 5 steps) on 16 vCPUs (AMD EPYC).", "r²SCAN single point with band energies (10 atoms, 240 k-points, bands at 314 k-points): 15 s on 16 vCPUs (AMD EPYC).", "r²SCAN single point with density of states (10 atoms, 108 k-points, 864-point k-mesh for the density of states): 13 s on 16 vCPUs (AMD EPYC).", "r²SCAN+SOC single point with density of states (10 atoms, 108 k-points, 864-point k-mesh for the density of states): 36 s on 16 vCPUs (AMD EPYC).", "Together these used 34 vCPU-minutes."]}}